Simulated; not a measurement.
{"formula": "KHgAlBr4", "space_group": "Imma", "property": "Bader charges", "method": {"name": "r²SCAN+rVV10, with Bader's analysis of the density", "program": "our DFT code", "known_error": "In our tests on over 100 crystals, our DFT code's and VASP's mean charges of an element differed by 0.01 e in the median, and by about 0.3 e at most, in perchlorates, where our DFT code's match a calculation with all the electrons."}, "notes": ["A Bader charge is not an oxidation state: in a salt it's usually smaller, and in an alloy it also counts how the atoms share the space.", "Our own script averages the atoms' charges, and gives any maximum of the density on a bond between two like atoms of a non-metal or metalloid to those atoms.", "The values leave out spin–orbit coupling.", "The remaining notes are on the crystal's structure and ground state.", "The gap of a halide in r²SCAN+rVV10 is typically 25 to 35% too narrow, by our tests."], "values": {"mean_charges_e": {"K": 0.88, "Hg": -0.01, "Al": 2.36, "Br": -0.81}, "mean_basin_volumes_Å3": {"K": 23.6, "Hg": 44.6, "Al": 5.4, "Br": 42.4}}, "structure": {"cell": {"a": 7.751, "b": 10.256, "c": 12.672}, "sites": [["K", "4a", 0, 0, 0], ["Hg", "4c", 0.25, 0.25, 0.25], ["Al", "4e", 0, 0.25, 0.6385], ["Br", "8h", 0, 0.0587, 0.7318], ["Br", "8i", 0.2391, 0.25, 0.5267]], "relaxed_in": "r²SCAN+rVV10", "starting_structure": "a calculated one from the Alexandria database"}, "ground_state": {"method": "r²SCAN+rVV10", "program": "our DFT code", "energy_above_hull_meV_per_atom": 112, "magnetic_order": "none"}, "notes_on_the_results": {"notes": ["The basins leave out 3% of the cell, where the density is under 0.001 electrons per bohr³."]}, "run_times": {"this_property": ["Our DFT code, r²SCAN+rVV10 single point with Bader charges (14 atoms, 75 k-points): 57 s on 4 vCPUs (Intel Xeon)."]}}